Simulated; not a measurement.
{"formula": "CuCrO2", "space_group": "R-3m", "property": "relaxed structure and ground state", "method": {"name": "r²SCAN+rVV10", "program": "dft", "in_general": "The crystal is relaxed with density functional theory in a plane-wave PAW code, using r²SCAN+rVV10, with spin. That is r²SCAN, a meta-GGA functional, with the nonlocal rVV10 term for dispersion forces. DFT starts from a learned potential's guess (PET-MAD or PET-OMat) where that lies near the starting structure, and from the starting structure too where the guess goes far. A few collinear magnetic orders are tried wherever a moment survives, and the relaxation keeps the starting symmetry unless such an order lowers it. All this is at 0 K, for perfectly ordered crystals, without zero-point energy, spin–orbit coupling or a Hubbard U.", "caveats": ["r²SCAN binds monovalent Cu in oxides too weakly against divalent Cu and the metal, by about 0.1 eV for each Cu atom in our test against measurement. So it makes Cu₂O unstable against CuO and Cu, though the real one is stable."]}, "notes": ["r²SCAN binds monovalent Cu in oxides too weakly against divalent Cu and the metal, by about 0.1 eV for each Cu atom in our test against measurement. So it makes Cu₂O unstable against CuO and Cu, though the real one is stable."], "caution": "Some of these results are doubtful; see the notes after them.", "structure": {"cell": {"a": 2.943, "c": 17.121}, "sites": [["Cu", "3a", 0, 0, 0], ["Cr", "3b", 0, 0, 0.5], ["O", "6c", 0, 0, 0.1071]], "relaxed_in": "r²SCAN+rVV10", "starting_structure": "a measured one from the Crystallography Open Database", "before_relaxation": {"space_group": "R-3m", "cell": {"a": 2.973, "c": 17.1}, "sites": [["Cu", "3a", 0, 0, 0], ["Cr", "3b", 0, 0, 0.5], ["O", "6c", 0, 0, 0.1079]]}}, "values": {"volume_Å3_per_atom": 10.7, "density_g_per_cm3": 5.72, "formation_energy_eV_per_atom": -1.793, "cohesive_energy_eV_per_atom": 5.19, "band_gap_eV": 1.95, "least_direct_gap_eV": 2.2, "magnetic_order": "antiferromagnetic", "net_spin_moment_μB_per_formula_unit": 0.0, "largest_atomic_spin_moment_μB": 2.39}, "measured": ["Measured at an unlisted temperature: a = 2.973 Å and c = 17.100 Å (Zeitschrift für Kristallographie 211, 482, 1996; COD 8104066). The relaxed volume is 1.9% smaller. In the measured cell, the relaxed fractional coordinates put every atom within 0.02 Å of its measured place."], "notes_on_the_results": {"notes": ["Relaxed CuCrO₂: space group R-3m, 4 atoms in the primitive cell, 10.70 Å³ per atom, 5.72 g/cm³", "Neighbours: Cu has 2 O at 1.83 Å (180° apart). Cr has 6 O at 1.98 Å [CrO₆ octahedron, angles 84 to 96°]. O has 1 Cu at 1.83 Å and 3 Cr at 1.98 Å. The shortest Cu–Cu distance is 2.94 Å, Cr–Cr 2.94 Å and Cu–Cr 3.32 Å.", "Formation energy: −1.793 eV per atom, from fcc Cu (space group Fm-3m), antiferromagnetic bcc Cr (space group Im-3m) and O₂ molecules.", "Magnetism: antiferromagnetic, with no net moment. Spins are opposed in 2/3 of the Cr–Cr pairs at 2.94 Å. The spins form (110) layers 1.5 Å apart, two up and two down. The moments within atomic spheres, whose radii are about 0.4 of each atom's shortest bond and so grow with it, are Cr ±2.39 μB.", "This is the lowest state found from ten collinear starts. On the structure relaxed from parallel spins, rougher runs with fewer k-points give the states these energies in meV per Cr, by the share of Cr–Cr pairs that are opposed: this order (2/3 at 2.97 Å, 1/3 at 5.14 Å, 1/3 at 5.92 Å and 2/3 at 5.94 Å), −13.1; 2/3 at 2.97 Å, 1/3 at 5.14 Å, half at 5.92 Å and 2/3 at 5.94 Å, −12.8; 2/3 at 2.97 Å, 1/3 at 5.14 Å, 2/3 at 5.92 Å and 2/3 at 5.94 Å, −12.4; 2/3 at 2.97 Å, 2/3 at 5.14 Å, 2/3 at 5.92 Å and none at 5.94 Å, −11.3; parallel, 0. With each relaxed and with the full k-points, this state lies 22 meV per Cr below parallel spins. The list leaves out further states, from −11.2 up.", "By our own fit to the orders' energies, the Cr–Cr pairs at 2.97 Å favour opposed spins, yet this order has 1/3 of them parallel. So a non-collinear order, which this search leaves out, is likely to be lower on the undistorted crystal, although this order's distortion can make up for that.", "This order strains the crystal by up to 0.5% and shifts atoms by up to 0.02 Å, which is averaged out in the structure above.", "Band gap (r²SCAN+rVV10): 1.95 eV, indirect. The least direct gap is 2.20 eV. That is in the zone of the magnetic cell, which is 4 times as large as the crystal's primitive cell and folds its bands."]}, "run_times": {"this_calculation": ["r²SCAN+rVV10 single point, 15 runs: from 4 s (4 atoms, 196 k-points, light settings) to 41 s (16 atoms, 64 k-points, spin-polarised, light settings) on 4 vCPUs, summing to 3.2 min.", "r²SCAN+rVV10 single point, 3 runs (spin-polarised): from 14 s (16 atoms, 64 k-points, light settings) to 20 s (16 atoms, 400 k-points) on 16 vCPUs, summing to 51 s.", "r²SCAN+rVV10 relaxation (4 atoms, 256 k-points, spin-polarised, 7 steps): 19 s on 4 vCPUs (AMD EPYC).", "r²SCAN+rVV10 relaxation, 2 runs (spin-polarised, 6 steps): 34 s (16 atoms, 60 k-points) and 43 s (8 atoms, 100 k-points) on 16 vCPUs (AMD EPYC).", "r²SCAN+rVV10 single point with band energies, 2 runs (16 atoms, 400 k-points, spin-polarised): 47 s (bands at 72 k-points) and 1.9 min (bands at 128 k-points) on 16 vCPUs (AMD EPYC).", "Together these used 90 vCPU-minutes."]}}